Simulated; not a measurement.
{"formula": "RbPuF4", "space_group": "Pnma", "property": "relaxed structure and formation energy", "method": {"name": "r²SCAN+U (U = 1 eV on Pu)", "program": "dft", "known_error": "On 18 oxides and halides of Np and Pu in our tests, each left out of the fit of its elements' energies, it missed measured formation enthalpies by 0.04 eV per atom on average, but, partly against estimated enthalpies, it put some halides 0.05 to 0.27 too low."}, "notes": ["A learned potential took the relaxation's first steps, and DFT finished it. No distortion of lower symmetry was looked for, except any that an order of spins or orbitals brings, so the crystal may be unstable against one.", "The values with spin–orbit coupling rest on a further run, with no atom moved and the spins started along c. All the others leave it out.", "The hull is built from a list of measured and predicted phases of these elements, in the same method. Most of those were relaxed by a learned potential and then loosely by DFT, which in a few left the potential's cell as it was.", "The energies of the metals with a U, and of O₂, F₂ and Cl₂, each have a shift that is fitted to measured formation enthalpies.", "The density takes Pu's mass number as 244.", "A label such as F1 counts that element's sites, in the structure's order.", "The formation energy is relative to bcc Rb, Pu's fitted energy and F₂'s fitted energy.", "Our list of phases has no other structure of this formula, so none was compared.", "The moments on plutonium are the spins alone, without the orbital moment, which opposes the spin and is usually as large or larger. The real moments on plutonium, and their order, may be quite different, or they may vanish. With five 5f electrons plutonium's real moment is about 1 μB at most, and with six it is zero, so a larger spin here doesn't mean a larger real moment.", "Plutonium has no stable isotope, so this crystal is radioactive.", "Its gap is called direct or indirect in the zone of the magnetic cell, which is twice as large as the crystal's primitive cell and folds its bands.", "The formation energy isn't corrected for spin–orbit coupling.", "In our tests on NpO₂ and PuO₂, the gap in r²SCAN+U was 0.9 to 1.4 eV too narrow (against the measured gaps in McCleskey et al., J. Appl. Phys. 113, 013515, 2013).", "r²SCAN+U can choose the wrong magnetic order, or give one to a crystal that really has none."], "caution": "Some of these results are doubtful; see the notes after them.", "values": {"formation_energy_eV_per_atom": -3.809, "energy_above_hull_meV_per_atom": 0, "band_gap_eV": 1.68, "gap_is_direct": true, "least_direct_gap_eV": 1.68, "density_g_per_cm3": 6.9, "volume_Å3_per_atom": 16.28, "magnetic_order": "antiferromagnetic", "kind_of_order_is_decided_in_this_method": true, "net_moment_μB_per_formula_unit": 0.0, "band_gap_with_spin_orbit_eV": 1.62, "dimensions_of_bonding": 3, "is_polar": false, "nearest_neighbours_Å": {"Pu–F": 2.29, "Rb–F": 2.71}, "neighbours": {"Rb": "9 F (7 at 2.71 to 2.86 and 2 at 3.29 Å)", "Pu": "9 F at 2.29 to 2.58 Å", "F1": "1 Pu at 2.29 Å and 4 Rb (2 at 2.82 and 2 at 2.85 Å)", "F2": "2 Pu at 2.38 Å (106° apart) and 2 Rb at 2.71 and 2.86 Å", "F3": "3 Pu (1 at 2.49 and 2 at 2.58 Å) and 2 Rb at 3.29 Å", "F4": "3 Pu (2 at 2.45 and 1 at 2.49 Å) and 1 Rb at 2.74 Å"}, "shortest_distances_of_other_pairs_Å": {"Rb–Rb": 3.62, "Pu–Pu": 3.8}, "lowest_mixture_of_other_formulas": [{"formula": "Rb2PuF5", "space_group": "Pnma", "share_of_atoms": 0.667, "formation_energy_eV_per_atom": -3.592, "structure_is_from": "Alexandria"}, {"formula": "PuF3", "space_group": "P6_3cm", "share_of_atoms": 0.333, "formation_energy_eV_per_atom": -4.229, "structure_is_by_analogy": true}], "energy_above_that_mixture_meV_per_atom": -5}, "structure": {"cell": {"a": 6.442, "b": 3.8, "c": 15.958}, "sites": [["Rb", "4c", 0.2249, 0.25, 0.198], ["Pu", "4c", 0.2515, 0.25, 0.9404], ["F", "4c", 0.0983, 0.25, 0.8107], ["F", "4c", 0.1085, 0.25, 0.3712], ["F", "4c", 0.1342, 0.25, 0.5394], ["F", "4c", 0.4886, 0.25, 0.4449]], "relaxed_in": "r²SCAN+U (U = 1 eV on Pu)", "before_relaxation": {"source": "a calculated one from the Alexandria database", "space_group": "Pnma", "cell": {"a": 6.482, "b": 3.821, "c": 16.224}, "sites": [["Rb", "4c", 0.2242, 0.25, 0.1982], ["Pu", "4c", 0.2521, 0.25, 0.9413], ["F", "4c", 0.1006, 0.25, 0.8127], ["F", "4c", 0.1098, 0.25, 0.3717], ["F", "4c", 0.1304, 0.25, 0.5395], ["F", "4c", 0.4942, 0.25, 0.4458]]}}, "notes_on_the_results": {"notes": ["Through its 9 F, Pu shares faces with 2 Pu, and edges with 4 Pu. That count leaves out Rb.", "The relaxed crystal is itself among the listed phases, one built by analogy with a form of RbCeF₄.", "Occupations of the f shells' natural orbitals, out of 1 for each spin, with U = 1 eV on Pu: Pu, majority 0.99 × 4, 0.98, 0.04, 0.03 and minority 0.03 × 3, 0.02 × 3, 0.01. These 5f orbitals are found without spin–orbit coupling, which would mix them, so the real states are combinations of them.", "The electrons with a U may settle in several states, and this is the lowest that a search found in this cell."]}, "run_times": {"relaxation_and_ground_state": ["The learned potential PET-OMat, first guess at the structure, which DFT may not use (24 atoms): 11 s on 4 vCPUs (AMD EPYC).", "r²SCAN+U single point, 9 runs (spin-polarised): from 59 s (24 atoms, 16 k-points, light settings) to 2.8 min (48 atoms, 8 k-points, light settings) on 4 vCPUs (Intel Xeon), summing to 17 min.", "r²SCAN+U single point, 10 runs (spin-polarised): from 12 s (48 atoms, 8 k-points, light settings) to 4.0 min (48 atoms, 75 k-points) on 16 vCPUs, summing to 11 min.", "r²SCAN+U search for the lowest filling of the orbitals (24 atoms, 8 k-points, spin-polarised, light settings): 58 s on 4 vCPUs (Intel Xeon).", "r²SCAN+U search for the lowest filling of the orbitals (48 atoms, 4 k-points, spin-polarised, light settings): 71 s on 16 vCPUs (Intel Xeon).", "r²SCAN+U relaxation (24 atoms, 24 k-points, spin-polarised, 6 steps): 2.5 min on 16 vCPUs (Intel Xeon).", "r²SCAN+U single point with band energies, 3 runs (48 atoms, spin-polarised): from 44 s (8 k-points, bands at 13 k-points) to 3.5 min (75 k-points, bands at 102 k-points) on 16 vCPUs (AMD EPYC), summing to 7.5 min.", "r²SCAN+U+SOC single point with band energies (48 atoms, 8 k-points, bands at 13 k-points): 16 min on 32 vCPUs (Intel Xeon).", "Together these used 15 vCPU-hours."]}}